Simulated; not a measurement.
{"step": "Al(dmap)Cl* → Al(dmap)* + Cl*", "abbreviations": {"dmap": "1-dimethylamino-2-propoxide, C5H12NO"}, "face": "θ-CuAl₂(001)", "about": "Part of a network of reactions for the thermal atomic layer deposition of CuAl2 on itself. The slab was cut from the crystal at rev-vdW-DF2's lattice (a = 6.044, c = 4.870 Å), and is 7.1 Å thick, with its lowest 55% of atoms held and Al outermost. In rev-vdW-DF2 it had the lowest surface energy of 29 endings of 9 low-index faces that aren't polar, each in its smallest cell, at chemical potentials midway between those of the film's equilibria with its two neighbouring solids. In rev-vdW-DF2's tests of this slab with Cl, CO and an adatom, a finer k-mesh than the energies' moved an energy of adsorption by up to 0.07 eV (5.8%), a wider cell (where the site was the same) by 0.02 eV (1.8%), and more held layers by 0.10 eV (8.0%), where the percentages are of those energies' mean size. The film is taken to be this form of the crystal, though it may grow in another, or be amorphous.", "method": "Plane-wave PAW DFT in our DFT code. rev-vdW-DF2 made the structures and vibrations, from starts that learned potentials proposed, and r²SCAN+rVV10, optB88-vdW and RPBE are single points on those structures. optB88-vdW is close kin to rev-vdW-DF2, so their agreement shows little, and RPBE has no dispersion, so it binds large fragments too weakly. A star marks what is adsorbed. Each fragment is alone in its cell on a clean face, where a film that grows is crowded and rough. Energies are electronic, with no zero-point energy unless they say so. The slab is Al64Cu24, with its lowest 48 atoms held, in a cell of 1.46 nm² by 27.5 Å, with a dipole correction. Its k-mesh is 3×3 for structures and 3×3 for energies, which are extrapolated from a Gaussian smearing of 0.2 eV. Each energy had a search for lower electronic states. rev-vdW-DF2's also tested for a magnet, and the other methods have spin only where it found one. Wavenumbers are with the slab held still, so by the reduced mass the stretch of a bond to one of its atoms is too low, by up to about half where that atom is much the lighter. Reactants and products are each at their lowest found, and apart, from runs that aren't among those timed here. Atoms count as bonded within 1.22 times the sum of their covalent radii plus 0.1 Å, and hollows of different stacking aren't told apart.", "search": "The learned potential PET-MAD began 18 scans and 40 guesses with the bonds half made, and refined the lowest, which it also tried at 24 other places. Another learned potential climbed from 32 copies of the lowest tops. DFT tried 4 of the lowest paths, and a lower one may exist. Moves between sites and conformers are taken to be faster than the step. One calculator jumped between all these structures, which is the likely cause of any warning on its trajectory's energy.", "known_errors": ["Against 15 barriers of small molecules on Ru, Rh, Ir and NiAl, derived from measurements (three are those of functionals that match molecular beams, one of them RPBE), the mean absolute error was 0.41 eV (46% of the mean size) in rev-vdW-DF2, 0.50 (55%) in r²SCAN+rVV10, 0.35 (39%) in optB88-vdW and 0.16 (18%) in RPBE. On average rev-vdW-DF2 put the 7 from the gas 0.56 eV (77%) too low, the 5 splittings on the surface 0.29 eV (31%) too low and the 3 recombinations 0.28 eV (22%) too high. In rev-vdW-DF2, 29 differences between them of over 0.2 eV (0.87 on average) were 58% off, and 86% had the right sign. So rev-vdW-DF2 missed our pass mark (0.2 eV and 25%, with differences under 50% off and 85% right in sign). RPBE met it. Trends between faces are barely tested. No measured case had a halogen, a precursor or a large ligand, or was on Mo or a silicide.", "In all 26 whole reactions that were checked against tabulated enthalpies (of metal halides, carbonyls and RuO₄), all four methods put the way from the gaseous precursor to the film too far uphill, by a mean 1.6 to 1.9 eV a molecule (47% to 57% of the mean size). Their spread doesn't show this error, and how it's shared among the steps is unknown.", "A random 162 steps were searched again on PET-MAD alone, about three times as hard and from another seed. In rev-vdW-DF2 its top was over 0.1 eV lower (about 14% of a typical barrier) in 24, and that much higher in 11. Only 10 of the lower ones were converged saddles that lead to the products, and those were at most 0.5 eV lower.", "As a test of the program alone, VASP made r²SCAN+rVV10 single points on the same structures for 1099 steps of smaller fragments without spin. Its barriers differed from our DFT code's by a mean 0.004 eV (0.6% of their mean size), and by at most 0.03."], "outcome": "The top is a saddle that was converged on DFT's forces, with a negative curvature along its mode. DFT relaxations from its two sides gave the structures before and after it. Those could stop at 0.05 eV/Å, so either may be a shelf and no true minimum.", "top_above_the_reactants_eV": {"rev-vdW-DF2": 0.49, "r²SCAN+rVV10": 0.58, "optB88-vdW": 0.44, "RPBE": 0.52, "range": "0.14 eV, 28% of their mean size (0.14 eV without RPBE)"}, "reaction_energy_eV": {"rev-vdW-DF2": 0.38, "r²SCAN+rVV10": 0.44, "optB88-vdW": 0.43, "RPBE": 0.33, "range": "0.11 eV, 28% of their mean size (0.06 eV without RPBE)", "signs": "agree"}, "rates": {"about": "By transition-state theory, at kT/h over the highest in free energy of the top and the two sides, with no tunnelling, diffusion or count of equivalent paths. Where two fragments meet, a constant is per site, and is to be multiplied by both coverages. The adsorbate's atoms vibrate harmonically on a rigid slab, with imaginary modes and those under 50 cm⁻¹ raised to that, which understates the entropy of what is loosely bound.", "°C": [200, 300, 400], "forward": {"rev-vdW-DF2_zero_point_change_to_the_top_eV": -0.01, "rev-vdW-DF2_prefactor_over_the_top_at_300_°C_per_s": "1.8e+12", "log10_rate_constant_per_s": {"rev-vdW-DF2": [7.1, 8.0, 8.7], "r²SCAN+rVV10": [6.2, 7.3, 8.0], "optB88-vdW": [7.6, 8.5, 9.0], "RPBE": [6.8, 7.8, 8.4], "range": [1.4, 1.2, 1.0], "range_without_RPBE": [1.4, 1.2, 1.0]}}, "backward": {"rev-vdW-DF2_zero_point_change_to_the_top_eV": 0.01, "rev-vdW-DF2_prefactor_over_the_top_at_300_°C_per_s": "6.5e+11", "log10_rate_constant_per_s": {"rev-vdW-DF2": [10.6, 10.8, 10.9], "r²SCAN+rVV10": [10.3, 10.5, 10.7], "optB88-vdW": [11.5, 11.6, 11.6], "RPBE": [9.7, 10.1, 10.3], "range": [1.8, 1.5, 1.3], "range_without_RPBE": [1.2, 1.1, 0.9]}}}, "in_rev-vdW-DF2": {"apart": {"Al(dmap)Cl*": "Al to 3 Al; O to 1 Al", "Al(dmap)*": "Al to 4 Al and 1 Cu; O to 1 Al", "Cl*": "Cl to 1 Al"}, "along_the_path": {"before": {"eV_against_the_top_on_the_structures_mesh": -0.38, "parting_Al1–Cl21_Å": 2.75, "bonded": "Al to 3 Al; O to 1 Al; Cl to 1 Al"}, "top": {"eV_against_the_top_on_the_structures_mesh": 0.0, "parting_Al1–Cl21_Å": 3.93, "bonded": "Al to 3 Al; O to 1 Al; Cl to 2 Al"}, "after": {"eV_against_the_top_on_the_structures_mesh": -0.25, "parting_Al1–Cl21_Å": 5.03, "bonded": "Al to 3 Al; O to 1 Al; Cl to 1 Al"}}, "at_the_top": {"bonds_to_the_slab_Å": {"Al1–Al(s)": [2.54, 2.54, 3.05], "O8–Al(s)": [1.91], "Cl21–Al(s)": [2.5, 2.68]}, "own_bonds_Å": {"C2–C6": 1.52, "Al1–O8": 1.87, "C6–O8": 1.44, "C6–C9": 1.53, "Al1–N12": 2.06, "C9–N12": 1.49, "N12–C13": 1.49, "N12–C17": 1.49}, "bader_charge_e": "not given, as its basins were doubtful", "work_function_eV": {"clean": 4.06, "with_it": 2.8}, "largest_move_of_a_slab_atom_Å": 0.88, "wavenumbers_cm-1": "60i 37 56 76 88 120 143 145 156 162 178 236 247 262 294 299 309 357 399 411 485 490 523 599 816 843 901 920 983 999 1048 1070 1085 1110 1166 1174 1229 1262 1292 1315 1351 1359 1395 1414 1425 1427 1435 1442 1446 1451 1459 2887 2917 2924 2928 2936 2985 3009 3011 3013 3014 3040 3045", "structure_Å": "Al1 0.00 0.00 1.83; C2 2.87 -2.35 3.61; H3 3.57 -1.51 3.53; H4 2.93 -2.76 4.63; H5 3.19 -3.13 2.90; C6 1.45 -1.90 3.31; H7 0.77 -2.78 3.33; O8 1.35 -1.28 2.01; C9 1.00 -0.84 4.31; H10 0.88 -1.26 5.32; H11 1.77 -0.05 4.34; N12 -0.27 -0.20 3.87; C13 -0.47 1.11 4.54; H14 0.38 1.77 4.30; H15 -1.40 1.57 4.17; H16 -0.53 0.97 5.63; C17 -1.44 -1.07 4.15; H18 -1.53 -1.23 5.24; H19 -1.32 -2.04 3.64; H20 -2.35 -0.59 3.77; Cl21 -3.54 1.66 2.27; Al(s) -1.73 -1.02 0.28; Al(s) 1.10 1.81 0.44; Al(s) 1.83 -1.85 0.25; Al(s) -2.44 2.35 0.14; Al(s) -5.24 1.30 0.23"}}, "notes_on_the_results": {"doubts": ["The top moves an atom of the slab by 0.88 Å, so it doesn't simply lie on the face as that was cut."]}, "run_times": ["a search for a fragment's poses with the learned potential PET-MAD (109 atoms): 496 s on 16 vCPUs (AMD EPYC).", "a search for a step's saddles with the learned potential PET-MAD (109 atoms): 1,883 s on 16 vCPUs (AMD EPYC).", "rev-vdW-DF2 search for a saddle and its ends in our DFT code, with the learned potential PET-MAD choosing the steps, 2 runs (109 atoms): 1,549 to 10,251 s each on 16 vCPUs (Intel Xeon).", "rev-vdW-DF2 relaxation of a slab in our DFT code (88 atoms): 45 s on 16 vCPUs (AMD EPYC).", "rev-vdW-DF2 single point on a slab in our DFT code, with a search for lower electronic states, 3 runs (88 to 109 atoms): 40 to 390 s each on 16 vCPUs (AMD EPYC, Intel Xeon).", "r²SCAN+rVV10 single point on a slab in our DFT code, with a search for lower electronic states, 2 runs (88 to 109 atoms): 124 to 233 s each on 16 vCPUs (AMD EPYC, Intel Xeon).", "optB88-vdW single point on a slab in our DFT code, with a search for lower electronic states, 2 runs (88 to 109 atoms): 54 to 56 s each on 16 vCPUs (AMD EPYC).", "RPBE single point on a slab in our DFT code, with a search for lower electronic states, 2 runs (88 to 109 atoms): 32 to 60 s each on 16 vCPUs (AMD EPYC, Intel Xeon).", "searches for saddles and their ends with a learned potential, and not DFT (109 atoms): 19 s on one shared H100.", "rev-vdW-DF2 force constants of an adsorbate by finite differences in our DFT code, 4 runs (109 atoms): 780 to 1,477 s each on 16 vCPUs (AMD EPYC, Intel Xeon)."]}